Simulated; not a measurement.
{"formula": "Hf2SnF11", "space_group": "Ibam", "property": "lattice thermal conductivity", "of": {"temperature_K": 300}, "method": {"name": "harmonic phonons by finite displacements in r²SCAN", "program": "Our DFT code for the forces and phonopy 4.13 for the interpolation, with our own scripts for the force constants and sums", "known_error": "In our tests of r²SCAN, 11 of 136 crystals with a measured structure had an imaginary mode, and in 7 crystals whose lowest mode was at 20i to 73i cm⁻¹, VASP's lay within 9 cm⁻¹ of it."}, "notes": ["The values leave out spin–orbit coupling.", "The remaining notes are on the crystal's structure and ground state.", "r²SCAN can choose the wrong magnetic order, or give one to a crystal that really has none."], "caution": "Some of these results are doubtful; see the notes after them.", "structure": {"cell": {"a": 7.694, "b": 9.847, "c": 10.485}, "sites": [["Hf", "8j", 0.1373, 0.3186, 0], ["Sn", "4a", 0, 0, 0.25], ["F", "4d", 0.5, 0, 0], ["F", "8j", 0.1278, 0.7187, 0], ["F", "16k", 0.103, 0.1822, 0.1425], ["F", "16k", 0.2296, 0.0732, 0.3662]], "relaxed_in": "r²SCAN", "starting_structure": "a calculated one from the Alexandria database"}, "values": {"conductivity_W_per_m_K": null}, "ground_state": {"method": "r²SCAN", "program": "our DFT code", "energy_above_hull_meV_per_atom": 112, "magnetic_order": "antiferromagnetic"}, "notes_on_the_results": {"notes": ["Those differ slightly, which adds to the error of any difference between the runs, and can by itself fail a check.", "No conductivity was calculated, since the Boltzmann equation needs every phonon to be real.", "There are imaginary modes at 2 of the 5 wavevectors that were calculated. The lowest calculated mode is 33i cm⁻¹ at Γ. It has 100% of its kinetic energy on F. F moves furthest. So the crystal would distort at 0 K, unless zero-point motion prevents it. Heat can make such a structure stable, which harmonic phonons can't show.", "The remaining notes are on the crystal's structure and ground state.", "Where a spin is spread over several atoms, as here, the gap in r²SCAN was typically about half of HSE06's in our tests.", "By the formula's charges, its Sn has a partly filled s shell, so in the real crystal those ions may split into two valences, and have no moments. In our tests the lowest forms of BaBiO₃, SrBiO₃ and BiO₂ had two Bi sites and no moments."]}, "run_times": {"this_property": ["Our DFT code, r²SCAN single point, 108 runs (spin-polarised): from 64 s (56 atoms, 96 k-points) to 12 min (112 atoms, 48 k-points) on 16 vCPUs, summing to 9.6 h.", "Our DFT code, PBEsol single point, 3 runs (56 atoms, spin-polarised): from 8 s (3×3×3 k-mesh) to 44 s (64 k-points) on 16 vCPUs, summing to 80 s.", "Our DFT code, PBEsol relaxation (56 atoms, 24 k-points, spin-polarised, 6 steps): 39 s on 16 vCPUs (Intel Xeon).", "Our DFT code, PBEsol single point with band energies, 3 runs (56 atoms, 54 k-points, spin-polarised): from 38 s (bands at 57 k-points) to 76 s (bands at 31 k-points) on 16 vCPUs, summing to 2.9 min.", "Our DFT code, PBEsol DFPT permittivity and Born charges with their ground state (56 atoms, 54 k-points, spin-polarised): 3.2 h on 32 vCPUs (Intel Xeon).", "Our DFT code, PBEsol DFPT permittivity and Born charges with their ground state (56 atoms, 200 k-points, further k-points of its own for the field's response, spin-polarised): 22 min on 16 vCPUs (Intel Xeon).", "phonopy, phonon spectrum and thermal properties from given force constants (28 atoms): 29 s on 4 vCPUs (Intel Xeon).", "phonopy, phonon density of states from given force constants (28 atoms): 12 s on 4 vCPUs (Intel Xeon).", "Together these used 263 vCPU-hours."]}}